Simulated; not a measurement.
{"formula": "Sr(AsF6)F", "space_group": "P-1", "property": "electric field gradients and quadrupole couplings", "method": {"name": "r²SCAN", "program": "dft", "known_error": "In our tests on 74 crystals, 83 quadrupole couplings of various elements lay typically 10% from the measured ones, and within 25% four times in five, though small ones can be far off."}, "notes": ["The gradients are for atoms at rest. Vzz is the tensor's principal value of largest size. A coupling is the size of eQVzz/h, for the isotope's tabulated quadrupole moment Q (Stone, IAEA, INDC(NDS)-0833, 2021). A site's number counts its element's sites in the structure's order.", "The remaining notes are on the crystal's structure and ground state.", "The gap of a halide in r²SCAN is typically 25 to 35% too narrow, by our tests."], "caution": "Some of these results are doubtful; see the notes after them.", "structure": {"cell": {"a": 4.654, "b": 7.202, "c": 7.759, "alpha": 104.43, "beta": 84.95, "gamma": 98.4}, "sites": [["Sr", "2i", 0.2399, 0.3203, 0.337], ["As", "2i", 0.3333, 0.1844, 0.8161], ["F", "2i", 0.1051, -0.0289, 0.8239], ["F", "2i", 0.1914, 0.1811, 0.6139], ["F", "2i", 0.0735, 0.3196, 0.9322], ["F", "2i", 0.2549, 0.6012, 0.5863], ["F", "2i", 0.433, 0.6076, 0.2], ["F", "2i", 0.5272, 0.8094, 0.9808], ["F", "2i", 0.4057, -0.0434, 0.2968]], "relaxed_in": "r²SCAN", "starting_structure": "a guess, made by putting other elements into another crystal's structure, and relaxing or resizing it with learned potentials"}, "values": {"sites": {"Sr": {"Vzz_1e21_V_per_m2": 7.61, "asymmetry": 0.43, "isotope": "87Sr", "quadrupole_coupling_size_MHz": 56.2, "highest_NQR_line_MHz": 9.22}, "As": {"Vzz_1e21_V_per_m2": -3.64, "asymmetry": 0.06, "Vzz_axis": "towards a neighbouring F", "isotope": "75As", "quadrupole_coupling_size_MHz": 27.4, "highest_NQR_line_MHz": 13.7}, "F1": {"Vzz_1e21_V_per_m2": 19.8, "asymmetry": 0.07}, "F2": {"Vzz_1e21_V_per_m2": 19.7, "asymmetry": 0.05}, "F3": {"Vzz_1e21_V_per_m2": 20.6, "asymmetry": 0.06}, "F4": {"Vzz_1e21_V_per_m2": -1.25, "asymmetry": 0.95}, "F5": {"Vzz_1e21_V_per_m2": 20.1, "asymmetry": 0.02}, "F6": {"Vzz_1e21_V_per_m2": 19.5, "asymmetry": 0.06}, "F7": {"Vzz_1e21_V_per_m2": 20.4, "asymmetry": 0.05}}}, "ground_state": {"method": "r²SCAN", "program": "dft", "energy_above_hull_meV_per_atom": 0, "magnetic_order": "none"}, "notes_on_the_results": {"notes": ["By Löwdin's projections, As's p orbital along the axis of Vzz holds 0.56 electrons, and the two across it 0.56 each on average. These counts move charge from anions to cations, so they compare only between sites with like neighbours, and to about 0.03 electron. In our tests an imbalance of under 0.2 electron followed the gradient poorly.", "Where the asymmetry is near 1, Vzz's sign and axis say little.", "The remaining notes are on the crystal's structure and ground state.", "The crystal's relaxation moved far from the starting structure."]}, "run_times": {"this_property": ["r²SCAN single point with electric field gradients (18 atoms, 160 k-points): 11 s on 16 vCPUs (AMD EPYC).", "r²SCAN single point (18 atoms, 160 k-points): 17 s on 16 vCPUs (AMD EPYC).", "Together these used 7.5 vCPU-minutes."]}}